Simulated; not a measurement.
{"formula": "Ba3Si2B6O16", "space_group": "P-1", "property": "point defect", "of": {"defect": "Tm on Ba's site", "site": ["Ba", "1a", 0, 0, 0]}, "method": {"name": "r²SCAN supercell at one k-point, searched from several starting structures in PBEsol, corrected for its size, and set against HSE06's band edges, with the 4f electrons of Tm held in the core, as many as Tm³⁺ has", "program": "VASP 6.6.1, with our DFT code for the band edges and the permittivity, and pydefect 0.10.1 for the correction", "known_error": "This sort of defect wasn't checked systematically, but donors' levels deeper than 0.1 eV were 0.4 eV from measured ones on average, and anion vacancies' 0.6 eV; any level at which the 4f shell of Tm gains or loses an electron is missing, and so is any charge that needs one; formation energies were 0.5 eV off for Schottky and Frenkel pairs, nearly all in halides, and a like calculation of neutral oxygen vacancies was 0.8 eV off."}, "notes": ["The 4f electrons of Tm are held in the core, so any band edge, level or trapping that they would bring is left out.", "The remaining notes are on the crystal's structure and ground state.", "The gap in r²SCAN is typically 20 to 30% too narrow, by our tests."], "caution": "Some of these results are doubtful; see the notes after them.", "structure": {"cell": {"a": 5.032, "b": 7.572, "c": 8.547, "alpha": 77.17, "beta": 77.73, "gamma": 87.36}, "sites": [["Ba", "1a", 0, 0, 0], ["Ba", "2i", 0.1211, 0.5798, 0.7341], ["Si", "2i", 0.2589, 0.1738, 0.5595], ["B", "2i", 0.3167, 0.7597, 0.296], ["B", "2i", 0.469, 0.3047, 0.9755], ["B", "2i", 0.4787, 0.0916, 0.253], ["O", "2i", 0.0287, 0.7267, 0.3888], ["O", "2i", 0.2003, 0.3242, 0.9943], ["O", "2i", 0.2786, 0.972, 0.6724], ["O", "2i", 0.2847, 0.1783, 0.3665], ["O", "2i", 0.3551, 0.6391, 0.1784], ["O", "2i", 0.3655, 0.9451, 0.2048], ["O", "2i", 0.4041, 0.7715, 0.8954], ["O", "2i", 0.4987, 0.7057, 0.4147]], "relaxed_in": "r²SCAN", "starting_structure": "a measured one from the Crystallography Open Database"}, "values": {"host_band_gap_eV": 7.37, "stable_charges": [1, 0], "further_charges_may_be_stable": true, "transition_levels": [{"charges": "+1/0", "above_valence_band_eV": null, "below_conduction_band_eV": null}], "formation_energy_with_fermi_level_at_valence_band_top_eV": {"+1": -3.18, "0": null}, "formation_energy_with_fermi_level_in_mid_gap_eV": 0.51, "growth_for_these_energies": {"favours_the_defect": "most", "chemical_potentials_from_elements_at_0_K_eV": {"Tm": -4.21, "Ba": -3.18}, "in_equilibrium_with": ["solid BaB₄O₇ from the Materials Project", "solid BaSi₂B₂O₈ from the Materials Project", "solid B₆O from the Materials Project", "solid TmBO₃ (structure by analogy)"]}, "unpaired_electrons_outside_4f_shells": {"+1": 0, "0": 1}}, "ground_state": {"method": "r²SCAN", "program": "our DFT code", "energy_above_hull_meV_per_atom": 0, "magnetic_order": "none"}, "notes_on_the_results": {"notes": ["Charges from +1 to −3 were calculated, in a supercell of 108 atoms whose images lie 10.6 Å apart. There, at one mean-value k-point, away from Γ, VASP relaxed 20 defect structures with PBEsol, and then, with r²SCAN, the best at each charge that the defect held. A relaxation stops, often at its first step in the second functional, once it is predicted to gain under 4 meV more in the first or 8 meV in the second, and that gain is counted. One that runs out of steps may have up to 50 meV left. The size correction (after Kumagai and Oba) uses a static permittivity of 7.6 to 8.7 by axis. Of two sites it is on the one that is lowest at a charge of +1, by 0.98 eV in PBEsol. Its other charges were started only there, and on another site its levels may differ.", "Aligned by the mean electrostatic potential, HSE06's valence-band top lies 0.88 eV below r²SCAN's, and its conduction-band bottom 0.29 eV above r²SCAN's, whose gap is 6.21 eV with the supercell's settings. Unless it is said below, a deep level stays put while those edges move, so its depth changes by that edge's shift.", "The charges' crossing (+1/−2) lies 6.19 eV above the valence-band top.", "At a charge of +1, it has 8 O at 2.16 to 2.65 Å and 2 B at 3.05 Å, where Ba had 8 O at 2.68 to 2.90 Å and 2 B at 3.18 Å. At a charge of −2, with one unpaired electron and 35% of the atoms' spin on one B, it has 5 O at 2.15 to 2.71 Å and 2 B at 3.27 to 3.32 Å, where Ba had 8 O at 2.68 to 2.90 Å and 2 B at 3.18 Å (of which 3 O are now 3.05 to 3.46 Å away), and lies 0.4 Å off the site, and one O atom has moved 0.9 Å away from the defect's site. At a charge of −3, it has 5 O at 2.21 to 2.62 Å and 2 B at 3.23 to 3.32 Å, where Ba had 8 O at 2.68 to 2.90 Å and 2 B at 3.18 Å (of which 3 O are now 3.01 to 3.40 Å away), and lies 0.4 Å off the site, and 2 O atoms have moved 0.9 to 1.1 Å away from the defect's site. At a charge of 0 the defect has the localised electron. 40% of its orbital is on one Tm, with 26% on one B and 18% in all on two O nearby. The Tm's 8 bonds to O, of 2.16 to 2.65 Å, change by between −0.18 and +0.23 Å. The Tm moves 0.25 Å relative to those neighbours. Of the atoms that hold it, one B and one Tm close from 3.12 to 2.62 Å.", "The following capture's numbers are only for information, and aren't settled, since the energy of one of its two charges isn't. At a charge of 0 the defect can capture a hole from the valence-band top, which frees 5.39 eV. The atoms then move, by 5.1 amu^½ Å in mass-weighted distance, and give 2.42 eV to phonons, so the emission peaks at 2.97 eV. Of that relaxation, 0.39 eV is the correction for the cell's size, mostly for the ions' polarisation beyond it. The motion and its forces are only those within the cell. By the forces that set off that motion, the phonons' mean energy is 87 meV, and so the Huang–Rhys factor is 28. That makes the band 1.08 eV wide at half its height in the cold, and 1.12 eV at 300 K. The two states' parabolas cross 0.91 eV up, which is the classical barrier to capture without light. Any error in HSE06's gap passes into these energies.", "At a charge of 0 the electron settles deeply on Tm, whose empty d levels r²SCAN may put far too low, so that charge's energy and levels aren't settled. Whether a charge more negative than 0 is stable isn't known, since that turns on an energy that this method can't give.", "These numbers aren't settled, and are only for information. With the Fermi level at the valence-band top, the formation energy came out at 2.21 eV at a charge of 0, 8.85 eV at −1, 15.38 eV at −2 and 22.07 eV at −3. A localised carrier's energy is from an orbital of the distorted cell without it, and moves with its band edge from r²SCAN to HSE06. Counted from the valence-band top, the runs put the level (+1/0) at 5.39 eV, the level (0/−2) at 6.59 eV and the level (−2/−3) at 6.69 eV.", "O₂ is taken as no richer than at 1000 K and 1 bar, and all else is at 0 K. With the Fermi level less than 3.18 eV above the valence-band top its energy is below zero, so it would form until it had pushed the Fermi level back.", "Only the nearest neighbours are listed, so longer bonds may be left out. HSE06 often makes so wide a gap too narrow, by a few tenths of an eV or, in the widest, by over 2 eV, so levels may lie further from one edge or both than is given, and one just inside the true gap may be missed. The edges' error also passes into the formation energies of charged states, and of those with a shallow or localised carrier."]}, "run_times": {"this_property": ["Our DFT code, r²SCAN single point (27 atoms, 36 k-points): 5 s on 16 vCPUs (AMD EPYC).", "Our DFT code, HSE06 single point with band energies (27 atoms, 24 k-points, bands at 3 k-points): 3.8 min on 16 vCPUs (Intel Xeon).", "Our DFT code, r²SCAN single point with band energies (27 atoms, 72 k-points, bands at 4 k-points): 12 s on 16 vCPUs (Intel Xeon).", "Our DFT code, r²SCAN DFPT Γ-point phonons, permittivity and Born charges with their ground state (27 atoms, 36 k-points, further k-points of its own for the field's response): 5 s on one H100 GPU.", "pydefect, finite-size charge corrections, 29 runs: 2 to 6 s each on 4 vCPUs, summing to 73 s.", "Its runs, timed or not, include those on the perfect crystal, and any on an element, but not those behind its hull of competing phases."]}}